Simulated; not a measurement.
{"formula": "Y2Mg2Co", "space_group": "C2/c", "property": "magnetocrystalline anisotropy and orbital moments", "method": {"name": "r²SCAN with spin–orbit coupling, in the projected form, by second variation, summed by tetrahedra", "program": "dft", "known_error": "On 20 ferromagnetic metals in our tests, given their measured structures and orders, it had the measured easy direction for 16 and the anisotropy constant within a factor of two for 10, but another order can reverse its sign. r²SCAN has no unique form for spins that can tilt. On 60 random magnets with small cells, in the DFT code but with smearing, older PAW data and coarser k-meshes, the spin–orbit part in its multicollinear form, which we trust less, differed from the projected form's by a median of 21%, and had the other sign for 6. In the projected form, second variation came within 10% of self-consistent runs for 56 of the 58 of those that had both."}, "notes": ["The anisotropy is for 0 K, and includes the dipolar energy. We haven't tested the orbital moments against measurements.", "The remaining notes are on the crystal's structure and ground state.", "r²SCAN puts the magnetic metals Cr, Fe and Co too low in energy beside many of their compounds, so one that has been made can seem unstable, most of all where that element is among its competing phases.", "r²SCAN can give a metal moments that are too large, or that the real one lacks, and can choose the wrong order."], "values": {"anisotropy_constant_MJ_per_m3": 0.03, "anisotropy_energy_meV_per_magnetic_atom": 0.022, "easy_axis": "b", "hard_axis": "[1 0 0.19]", "direction_is_clear_of_the_k_point_error": false, "orbital_moments_μB": {"spins along b": {"Y": -0.002, "Co": 0.065}, "spins along [0.38 0 1]": {"Y": -0.004, "Co": 0.059}}}, "structure": {"cell": {"a": 7.901, "b": 12.982, "c": 5.942, "beta": 127.43}, "sites": [["Y", "8f", 0.1827, 0.1621, 0.1635], ["Mg", "8f", 0.1804, 0.4253, 0.2302], ["Co", "4e", 0, 0.0013, 0.25]], "relaxed_in": "r²SCAN", "starting_structure": "a calculated one from the Alexandria database"}, "ground_state": {"method": "r²SCAN", "program": "dft", "energy_above_hull_meV_per_atom": 111, "magnetic_order": "antiferromagnetic"}, "notes_on_the_results": {"notes": ["In the calculated order, spins are opposed in all of the Co–Co pairs at 2.97 Å. The real crystal's pattern can be another.", "Spin–orbit coupling is added to the collinear state by second variation. In r²SCAN the spin moments within atomic spheres are Y ±0.04, Co ±1.26 μB.", "The easiest direction comes out as b. Spins along [0.38 0 1] cost 0.0223 meV per magnetic atom more, and along [1 0 0.19], the hardest, 0.0324. The barrier between the first two is K = 0.0296 MJ/m³, to within about 0.0251 from the k-points and how they are summed. K is too near its error, so which direction is easier isn't settled.", "In meV per magnetic atom, the energy along [0.38 0 1] less that along b is made of +0.0194 from spin–orbit coupling in second variation with smearing, +0.0008 from removing the smearing and +0.0022 from the dipolar fields between the atoms (without a sample's shape). Half the change in each element's spin–orbit energy is Y −0.0121, Mg +0.0005, Co +0.0316. That splits what two elements cause together equally between them, and would add up to the first part if second order were exact.", "Orbital moments are means over a site's atoms, projected on orthogonalised (Löwdin) atomic orbitals, in second variation, and positive where parallel to the atom's spin.", "The dipolar part is summed over the spin density of the run without spin–orbit coupling. It leaves out each atom's field on itself, taking an atom to be all the points that lie nearest to it. With touching spheres as the atoms, it would be −0.0005 meV per magnetic atom, in place of +0.0022.", "In its projected form, r²SCAN sees the spin density only along the direction that is being tested, so a tilt of the spins away from that direction has no exchange field.", "The finest k-mesh has 4,320 points. The directions' energies are summed on it by tetrahedra, which have no smearing but converge more slowly with the k-mesh. The density, the spin and orbital moments and the elements' shares have a Gaussian smearing of 0.1 eV. The PAW data and the cutoff, of 561 eV, are the defaults of the DFT code."]}, "run_times": {"this_property": ["r²SCAN single point (10 atoms, 160 k-points, spin-polarised): 58 s on 8 vCPUs (Intel Xeon).", "NumPy and SciPy, dipolar sum over the spin density: 6 s on 8 vCPUs (Intel Xeon).", "r²SCAN single point with force-theorem magnetic anisotropy, continued from the converged state, 2 runs (10 atoms, 160 k-points, spin-polarised): 5.5 min (1,280-point k-mesh for the non-self-consistent bands) and 14 min (4,320-point k-mesh for the non-self-consistent bands) on 8 vCPUs (Intel Xeon).", "Together these used 2.7 vCPU-hours."]}}